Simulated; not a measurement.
{"formula": "C10H10Fe2O6Se2Sn", "space_group": "P-1", "property": "Mössbauer parameters", "of": {"nucleus": "119Sn"}, "method": {"name": "r²SCAN+rVV10", "program": "dft", "known_error": "In our tests its isomer shifts missed 27 measured ones by 0.12 mm/s on average, and its splittings were typically a quarter off, and too large for tin(II)."}, "notes": ["The parameters are for atoms at rest. Velocities are for the γ ray of 23.87 keV. The splitting has the sign of eQVzz, for the excited level's tabulated quadrupole moment Q of −132 mb (Stone, IAEA, INDC(NDS)-0833, 2021).", "The isomer shift is against CaSnO₃ or SnO₂, from the density at the nucleus by a straight line that is fitted to the measured shifts of 27 sites. How well it ranks similar crystals hasn't been tested.", "Spin–orbit coupling is left out, which can move the gradients at and beside Sn. In our tests it moved some heavy elements' by next to nothing, and Bi's in Bi₂Se₃ by over half.", "The remaining notes are on the crystal's structure and ground state.", "In a crystal of molecules, the gap in r²SCAN+rVV10 was typically 35 to 45% narrower than by G₀W₀ in our tests."], "values": {"sites": {"Sn": {"isomer_shift_mm_per_s": 1.25, "quadrupole_splitting_mm_per_s": 0.83, "Vzz_1e21_V_per_m2": -9.48, "asymmetry": 0.61, "Vzz_axis": "at 23° to its shortest bond (to C)"}}}, "structure": {"cell": {"a": 8.969, "b": 9.793, "c": 10.21, "alpha": 64.36, "beta": 85.19, "gamma": 88.19}, "sites": [["Fe", "2i", 0.0601, 0.1566, 0.1377], ["Fe", "2i", 0.3273, 0.2582, 0.0979], ["Sn", "2i", 0.3248, 0.7684, 0.4167], ["H", "2i", 0.0454, 0.6529, 0.4671], ["H", "2i", 0.159, 0.5216, 0.5995], ["H", "2i", 0.1699, 0.5349, 0.4196], ["H", "2i", 0.1505, 0.9105, 0.5492], ["H", "2i", 0.3359, 0.9732, 0.5303], ["H", "2i", 0.3377, 0.7805, 0.1458], ["H", "2i", 0.3804, 0.2127, 0.5537], ["H", "2i", 0.4246, 0.4045, 0.5023], ["H", "2i", 0.485, 0.8917, 0.1548], ["H", "2i", 0.4722, 0.3236, 0.3791], ["C", "2i", 0.0063, 0.2248, 0.9579], ["C", "2i", 0.0423, 0.6972, 0.8409], ["C", "2i", 0.0627, -0.0017, 0.7679], ["C", "2i", 0.1545, 0.5985, 0.4848], ["C", "2i", 0.2501, 0.949, 0.4733], ["C", "2i", 0.3026, 0.4305, 0.1119], ["C", "2i", 0.3582, 0.3526, 0.9068], ["C", "2i", 0.366, 0.8643, 0.1836], ["C", "2i", 0.4628, 0.3019, 0.4935], ["C", "2i", 0.4893, 0.791, 0.8512], ["O", "2i", 0.0296, 0.7263, 0.1589], ["O", "2i", 0.1079, 0.6003, 0.8284], ["O", "2i", 0.1419, 0.0992, 0.7038], ["O", "2i", 0.2877, 0.544, 0.1193], ["O", "2i", 0.3701, 0.8257, 0.816], ["O", "2i", 0.3801, 0.4127, 0.7823], ["Se", "2i", 0.192, 0.1501, 0.3322], ["Se", "2i", 0.2665, 0.0479, 0.0537]], "relaxed_in": "r²SCAN+rVV10", "starting_structure": "a measured one from the Crystallography Open Database"}, "ground_state": {"method": "r²SCAN+rVV10", "program": "dft", "energy_above_hull_meV_per_atom": 330, "magnetic_order": "none"}, "notes_on_the_results": {"notes": ["By Löwdin's projections, Sn's valence shell holds 1.04 s and 1.84 p electrons, of which the p orbital along the axis of Vzz holds 0.64 electrons, and the two across it 0.60 each on average. These counts move charge from anions to cations, so they compare only between sites with like neighbours, and to about 0.03 electron. In our tests an imbalance of under 0.2 electron followed the gradient poorly. In a few test crystals an s electron was worth about +3.6 mm/s of shift, and a p electron −0.4."]}, "run_times": {"this_property": ["r²SCAN+rVV10 single point with electric field gradients (62 atoms, 60 k-points): 95 s on 16 vCPUs (Intel Xeon).", "r²SCAN+rVV10 single point (62 atoms, 60 k-points): 64 s on 16 vCPUs (AMD EPYC).", "Together these used 42 vCPU-minutes."]}}